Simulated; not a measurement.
{"formula": "Sc2TaRh3", "space_group": "Cmmm", "property": "relaxed structure and formation energy", "method": {"name": "r²SCAN", "program": "our DFT code", "known_error": "On alloys and other crystals with few anions or none in our tests, it missed measured formation enthalpies by 0.05 eV per atom and volumes by 1.5% on average. Its competing phases and elements may have used any of our builds. Put on one zero, their energies agreed within 0.13 meV per atom in nine of ten, but about one magnetic run in fifty ended in another state."}, "notes": ["A learned potential took the relaxation's first steps, and DFT finished it. No distortion of lower symmetry was looked for, except any that an order of spins or orbitals brings, so the crystal may be unstable against one.", "The values with spin–orbit coupling rest on a further run, with no atom moved. All the others leave it out.", "The hull is built from a list of measured and predicted phases of these elements, in the same method. Most of those were relaxed by a learned potential and then loosely by DFT, which in a few left the potential's cell as it was.", "In our tests the cohesive energies of 22 transition metals missed by 0.4 eV per atom on average, and a compound carries its elements' errors in proportion.", "The states at the Fermi level are averaged over about 0.1 eV.", "A label such as Rh1 counts that element's sites, in the structure's order.", "The formation energy is relative to hcp Sc (ferromagnetic in r²SCAN, unlike the real metal; the moments lower that metal by about 40 meV per Sc atom), bcc Ta and fcc Rh.", "Our list of phases has no other structure of this formula, so none was compared."], "values": {"formation_energy_eV_per_atom": -0.819, "energy_above_hull_meV_per_atom": 73, "cohesive_energy_eV_per_atom": 6.21, "band_gap_eV": 0.0, "states_at_fermi_level_per_eV_per_atom": 0.74, "unenhanced_sommerfeld_coefficient_mJ_per_K2_per_mol_of_atoms": 1.73, "density_g_per_cm3": 9.74, "volume_Å3_per_atom": 16.47, "magnetic_order": "none", "formation_energy_with_spin_orbit_eV_per_atom": -0.82, "band_gap_with_spin_orbit_eV": 0.0, "states_at_fermi_level_with_spin_orbit_per_eV_per_atom": 0.74, "dimensions_of_bonding": 3, "is_polar": false, "nearest_neighbours_Å": {"Ta–Rh": 2.68, "Sc–Rh": 2.78}, "neighbours": {"Sc": "8 Rh (4 at 2.78, 2 at 2.80 and 2 at 2.88 Å), 4 Sc (2 at 3.07 and 2 at 3.25 Å) and 2 Ta at 3.29 Å", "Ta": "8 Rh (4 at 2.68 and 4 at 2.77 Å), 2 Ta at 3.07 Å and 4 Sc at 3.29 Å", "Rh1": "4 Ta at 2.77 Å, 4 Sc at 2.80 Å and 6 Rh (2 at 3.07 and 4 at 3.18 Å)", "Rh2": "2 Ta at 2.68 Å, 6 Sc (4 at 2.78 and 2 at 2.88 Å) and 4 Rh (2 at 3.07 and 2 at 3.18 Å)"}, "lowest_mixture_of_other_formulas": [{"formula": "ScRh", "space_group": "Pm-3m", "share_of_atoms": 0.667, "formation_energy_eV_per_atom": -1.075, "structure_is_from": "the Materials Project"}, {"formula": "TaRh2", "space_group": "I4_1/amd", "share_of_atoms": 0.2, "formation_energy_eV_per_atom": -0.633, "structure_is_from": "our own calculations"}, {"formula": "Ta3Rh", "space_group": "Pm-3n", "share_of_atoms": 0.133, "formation_energy_eV_per_atom": -0.364, "structure_is_by_analogy": true}], "energy_above_that_mixture_meV_per_atom": 73}, "structure": {"cell": {"a": 4.617, "b": 13.945, "c": 3.069}, "sites": [["Sc", "4i", 0, 0.3318, 0], ["Ta", "2a", 0, 0, 0], ["Rh", "2c", 0.5, 0, 0.5], ["Rh", "4j", 0, 0.1573, 0.5]], "relaxed_in": "r²SCAN", "before_relaxation": {"source": "a calculated one from the Alexandria database", "space_group": "Cmmm", "cell": {"a": 4.636, "b": 14.009, "c": 3.084}, "sites": [["Sc", "4i", 0, 0.3321, 0], ["Ta", "2a", 0, 0, 0], ["Rh", "2c", 0.5, 0, 0.5], ["Rh", "4j", 0, 0.1604, 0.5]]}}, "repeats": [{"of": "relaxation and ground state", "report": ["VASP relaxed Sc₂TaRh₃ again in r²SCAN, from our DFT code's structure but with its own starting spins, with VASP's own PAW files and energies of the elements. Our DFT code's values are in brackets.", "It has space group Cmmm, with a = 4.611 Å (4.617 Å), b = 13.914 Å (13.945 Å), c = 3.072 Å (3.069 Å), and no atom shifted by more than 0.016 Å within the cell.", "Formation energy: −0.819 eV per atom (−0.819).", "Volume: 16.42 Å³ per atom (16.47).", "Gap: 0.00 eV (0.00)."], "run_times": {"this_calculation": ["The learned potential PET-OMat, finite-difference Hessian to precondition DFT's relaxation (6 atoms): 11 s on 4 vCPUs (AMD EPYC)."]}}], "notes_on_the_results": {"notes": ["No lower state came from starting with parallel or opposed spins."]}, "run_times": {"relaxation_and_ground_state": ["The learned potential PET-MAD, first guess at the structure, which DFT may not use (6 atoms): 11 s on 4 vCPUs (AMD EPYC).", "Our DFT code, r²SCAN single point, 14 runs: from 8 s (6 atoms, 324 k-points, light settings) to 30 s (12 atoms, 192 k-points, spin-polarised, light settings) on 4 vCPUs (AMD EPYC), summing to 4.0 min.", "Our DFT code, r²SCAN relaxation (6 atoms, 360 k-points, 6 steps): 18 s on 4 vCPUs (AMD EPYC).", "Our DFT code, r²SCAN single point with band energies (6 atoms, 432 k-points, bands at 359 k-points): 9 s on 16 vCPUs (AMD EPYC).", "Our DFT code, r²SCAN single point with density of states (6 atoms, 256 k-points, 2,048-point k-mesh for the density of states): 16 s on 4 vCPUs (AMD EPYC).", "Our DFT code, r²SCAN+SOC single point with density of states (6 atoms, 256 k-points, 2,048-point k-mesh for the density of states): 22 s on 16 vCPUs (AMD EPYC).", "Together these used 27 vCPU-minutes."]}}